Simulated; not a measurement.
{"formula": "KS2AtO8", "space_group": "C2/m", "property": "electric field gradients and quadrupole couplings", "method": {"name": "r²SCAN", "program": "dft", "known_error": "In our tests on 74 crystals, 83 quadrupole couplings of various elements lay typically 10% from the measured ones, and within 25% four times in five, though small ones can be far off."}, "notes": ["The gradients are for atoms at rest. Vzz is the tensor's principal value of largest size. A coupling is the size of eQVzz/h, for the isotope's tabulated quadrupole moment Q (Stone, IAEA, INDC(NDS)-0833, 2021). A site's number counts its element's sites in the structure's order.", "Spin–orbit coupling is left out, which can move the gradients at and beside At. In our tests it moved some heavy elements' by next to nothing, and Bi's in Bi₂Se₃ by over half.", "We haven't compared a gradient at At with measurement, so the known error doesn't cover it.", "The remaining notes are on the crystal's structure and ground state.", "Nearly all the compounds of At from which the hull is built are copies of like elements' compounds, so a missing competing phase is likelier than usual.", "Spin–orbit coupling, left out unless a result names it, is strong in At. In our r²SCAN tests it raised four astatides' formation energies by 0.2 eV per At atom, lowered KAtF₄'s by as much, and narrowed the astatides' gaps by up to 0.9 eV.", "The gap in r²SCAN is typically 20 to 30% too narrow, by our tests."], "values": {"sites": {"K": {"Vzz_1e21_V_per_m2": -2.21, "asymmetry": 0.0, "Vzz_axis": "at 12° to its shortest bond (to O)", "isotope": "39K", "quadrupole_coupling_size_MHz": 3.22, "highest_NQR_line_MHz": 1.61}, "S": {"Vzz_1e21_V_per_m2": -5.41, "asymmetry": 0.42, "isotope": "33S", "quadrupole_coupling_size_MHz": 9.07, "highest_NQR_line_MHz": 4.67}, "At": {"Vzz_1e21_V_per_m2": -492, "asymmetry": 0.06}, "O1": {"Vzz_1e21_V_per_m2": 12.3, "asymmetry": 0.03, "isotope": "17O", "quadrupole_coupling_size_MHz": 7.62, "highest_NQR_line_MHz": 2.28}, "O2": {"Vzz_1e21_V_per_m2": 12.5, "asymmetry": 0.04, "isotope": "17O", "quadrupole_coupling_size_MHz": 7.73, "highest_NQR_line_MHz": 2.32}, "O3": {"Vzz_1e21_V_per_m2": 14.5, "asymmetry": 0.55, "isotope": "17O", "quadrupole_coupling_size_MHz": 9.0, "highest_NQR_line_MHz": 2.56}}}, "structure": {"cell": {"a": 10.558, "b": 5.284, "c": 8.453, "beta": 122.3}, "sites": [["K", "2a", 0, 0, 0], ["S", "4i", 0.4028, 0, 0.2159], ["At", "2c", 0, 0, 0.5], ["O", "4i", 0.2933, 0, 0.2682], ["O", "4i", 0.3502, 0, 0.0195], ["O", "8j", 0.0088, 0.2722, 0.3063]], "relaxed_in": "r²SCAN", "starting_structure": "a guess, made by putting other elements into another crystal's structure, with its cell estimated from like compounds, by learned potentials and a fit to DFT's volumes"}, "ground_state": {"method": "r²SCAN", "program": "dft", "energy_above_hull_meV_per_atom": 0, "magnetic_order": "none"}, "run_times": {"this_property": ["r²SCAN single point with electric field gradients (12 atoms, 196 k-points): 11 s on 4 vCPUs (AMD EPYC)."]}}